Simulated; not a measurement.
{"material": "amorphous SiO₂/largely crystalline HfO₂ with an oxide layer of Nb, at 10.9×10¹⁴ cations/cm²", "family": "thinner and thicker dipole layers between amorphous silica and largely crystalline hafnia", "design": {"dopant": "Nb", "codopant": null, "share": 50, "cations": 12}, "added_cations_1e14_per_cm2": {"Nb": 10.88}, "method": "Learned potentials made this structure. NEP89 quenched the two films, and PET-MAD relaxed them, and then, with every mass set to 25 u, melted the middle of the stack at 5000 K, held it at 3200 K for 4.5 ps, cooled it to 1400 K in 9 ps and then to 100 K, and relaxed it. r²SCAN at 500 eV (PAW, Γ point, dipole correction) then relaxed it for up to 12 steps, towards 0.12 eV/Å. Atoms tagged 0 stayed where the potentials put them, and those tagged 2 moved as one body. The undoped stacks' and crystalline oxides' values were calculated beforehand in the DFT code, with the same PAW files. A threshold shift is the vacuum step of a blank, which is the same stack with a layer of HfO₂, less this stack's. The blank's layer has as many cations as this one. What HSE06 adds to the blank is taken from a blank with eight. No cell was tested for whether bonds still join the silica to the hafnia.", "check_against_measurements": "At this dose the method failed its check. With La, Al and Y, mean shifts from the blank were 0.37 V off, where predicting no shift gives 0.29, though the three came out in the measured order. From the stack with no layer, which wasn't the check's zero, they were 0.20 V off. The measured values were interpolated or scaled from other doses, and the other elements and quantities are unchecked at this one. No measured shift was compared for Nb.", "limits": "There is no silicon channel, gate metal or fixed charge, and the layer was put at the interface by hand. The potentials have no explicit long-range electrostatics. PET-MAD's energies favour large dipoles more than r²SCAN's do, so it probably exaggerates differences between layers. The slab's free faces can set its gap. The melt's height is fixed by an assumed volume for each oxide, which the added thickness mostly repeats.", "note": "This is one small glass. Its step scatters from glass to glass by 0.6 to 1.2 V, depending on the layer, so only the mean of many is a prediction. A state's shares are as the DFT code divides it among the atoms, and another division would give other shares.", "zero_of_the_shifts": "The blank only adds HfO₂ to HfO₂, which should shift nothing, yet its vacuum step lies 0.41 ± 0.05 V from that of the stack with no layer, for an unknown cause. So the zero of these shifts is unsure by about that much, and those from the blank were mostly more negative than the measured ones.", "threshold_shift_of_all_cells_V": {"mean": -0.447, "standard_error": 0.063, "cells": 127, "mean_from_the_stack_with_no_layer": -0.03}, "r2SCAN": {"vacuum_step_hafnia_less_silica_eV": -1.127, "slab_gap_eV": 3.467, "highest_filled_state_shares": {"Si": 0.0, "O": 0.95, "Hf": 0.02, "Nb": 0.03}, "lowest_empty_state_shares": {"Si": 0.0, "O": 0.32, "Hf": 0.05, "Nb": 0.62}, "threshold_shift_V": -0.67, "largest_force_left_eV_per_angstrom": 0.214, "dopants": {"Nb": {"effective_coordination_number": 4.58, "oxygen_bond_angstrom": 1.916, "share_of_its_oxygens_on_Si": 0.11, "share_of_its_oxygens_on_Hf": 0.7}}, "Si_O_Si_bridges": 45, "oxygens_on_one_Si": 6, "O_O_bonds": 0}, "structure_from_the_learned_potentials": {"cell_angstrom": [10.5, 10.5, 32.0], "elements": "Si O Si O O O O Si Si Si O Si Si O O O O O Si O O O Si Si O O Si O O Si Si O Si O O O O O Si O O Si O O O O O Si Si O O O O Si Si O O O O O O Si Si O O O O Si O Si O O O Hf Hf O Hf Hf O Hf Hf O O O O O O O O O Hf Hf Hf O O O O O O O Hf Hf Hf Hf O O O O Hf O O O Hf O O Hf O O O O O Hf O O O O O Hf O O O O Hf O Hf Hf Hf Hf O O O O O Hf O O O O O O Nb O Nb O O O Nb O Nb O O O Nb O O O O O O Nb O O O Nb O O Nb O Nb O Nb O O Nb Nb O", "tags": "111110010000110110011101010101100001001110000101001011000001110010111011222111211211211111222111121211121212111112122212112122121112111112111221111111111111111111111111111111111111111111", "positions_angstrom": [[6.682, 6.845, 9.903], [5.485, 6.126, 17.386], [0.552, 3.882, 10.579], [3.347, 1.356, 12.453], [7.168, 8.284, 10.431], [4.228, 0.771, 6.163], [3.615, 0.023, 8.518], [2.568, 7.33, 11.762], [8.544, 1.323, 6.279], [1.654, 8.799, 6.783], [7.317, 7.693, 6.26], [6.32, 3.353, 6.315], [0.26, 6.756, 10.266], [7.143, 0.507, 9.811], [10.498, 6.438, 8.704], [9.44, 7.386, 10.888], [9.432, 3.793, 10.396], [3.289, 8.769, 6.614], [4.272, 9.977, 7.133], [7.242, 5.658, 10.914], [1.003, 0.352, 12.588], [1.429, 7.772, 10.686], [1.027, 1.058, 5.994], [5.657, 3.066, 9.278], [3.034, 5.487, 8.18], [4.896, 1.799, 9.881], [7.544, 6.204, 6.903], [2.631, 6.534, 13.208], [8.376, 9.32, 8.143], [4.765, 0.598, 12.721], [7.953, 4.16, 10.943], [3.107, 3.1, 7.289], [0.102, 6.146, 7.125], [7.594, 2.522, 5.73], [7.888, 10.376, 5.863], [7.042, 3.204, 10.073], [9.104, 5.886, 6.596], [1.35, 9.315, 8.325], [1.889, 1.379, 11.72], [9.366, 10.031, 10.303], [0.684, 5.414, 11.079], [2.081, 4.222, 7.824], [1.308, 1.248, 7.6], [0.946, 4.78, 6.817], [2.177, 1.953, 5.216], [1.186, 2.847, 11.641], [8.712, 1.345, 7.924], [8.606, 8.76, 11.078], [7.343, 9.203, 6.863], [6.665, 4.953, 6.323], [5.108, 0.022, 14.192], [1.139, 9.95, 5.736], [6.024, 1.566, 12.218], [4.012, 5.781, 9.483], [8.544, 0.18, 9.047], [5.803, 9.532, 7.255], [6.145, 2.661, 7.794], [0.892, 7.412, 6.475], [7.179, 6.339, 8.482], [7.889, 3.815, 12.533], [1.332, 3.697, 9.17], [5.886, 0.825, 10.73], [2.012, 0.276, 8.711], [4.918, 3.121, 5.478], [3.312, 6.17, 10.882], [10.025, 1.533, 5.634], [1.838, 0.83, 10.187], [1.634, 9.553, 13.319], [4.807, 4.384, 9.553], [3.613, 2.255, 5.989], [5.107, 6.98, 9.503], [8.429, 9.031, 12.641], [1.97, 9.669, 24.935], [8.976, 7.997, 26.065], [0.237, 5.561, 24.457], [0.074, 2.144, 20.096], [9.009, 2.671, 23.892], [7.91, 7.246, 18.98], [8.985, 4.571, 24.962], [4.968, 9.272, 19.103], [3.669, 4.473, 21.074], [7.226, 6.752, 26.193], [3.432, 0.009, 19.602], [7.237, 1.152, 23.709], [5.474, 1.605, 25.639], [1.732, 4.229, 21.338], [5.996, 7.663, 20.09], [5.495, 9.872, 21.099], [3.533, 8.847, 22.161], [9.955, 7.582, 18.415], [3.717, 0.27, 25.472], [7.218, 0.269, 25.484], [5.473, 8.006, 26.059], [5.568, 1.688, 21.981], [3.707, 3.629, 23.247], [10.312, 4.752, 18.926], [1.726, 2.385, 17.734], [3.728, 9.192, 26.775], [5.024, 10.097, 11.399], [8.976, 1.601, 25.655], [10.321, 2.788, 18.201], [10.307, 5.949, 17.129], [3.837, 0.765, 21.445], [3.736, 5.564, 24.455], [1.852, 5.735, 17.296], [1.975, 1.605, 25.637], [9.088, 9.932, 21.536], [1.965, 7.098, 24.258], [6.779, 4.554, 17.415], [3.749, 1.121, 23.645], [3.405, 8.112, 18.366], [3.727, 2.508, 20.19], [1.945, 2.574, 23.809], [5.487, 4.578, 24.952], [3.811, 3.622, 17.481], [0.215, 0.267, 25.482], [5.467, 7.098, 24.253], [3.726, 6.75, 26.196], [8.232, 6.033, 17.331], [0.222, 9.187, 26.784], [5.274, 9.103, 16.961], [7.259, 0.416, 21.752], [7.216, 9.19, 26.784], [7.201, 8.876, 22.65], [1.986, 4.575, 24.954], [0.227, 6.746, 26.202], [7.254, 3.709, 23.341], [7.241, 5.562, 24.455], [0.249, 3.624, 23.511], [3.722, 5.577, 19.441], [9.072, 4.313, 21.447], [5.475, 9.67, 24.923], [2.743, 9.476, 16.546], [3.779, 6.206, 22.408], [0.24, 5.326, 20.795], [9.15, 8.091, 22.398], [5.49, 2.625, 23.809], [1.972, 8.001, 26.064], [0.159, 4.009, 16.443], [1.89, 1.335, 21.939], [0.177, 1.12, 23.659], [8.979, 7.094, 24.257], [8.97, 9.665, 24.938], [5.503, 7.941, 22.131], [6.968, 0.572, 16.332], [0.6, 8.919, 22.507], [2.82, 8.836, 12.399], [8.17, 6.463, 13.657], [7.01, 6.28, 22.478], [7.156, 5.242, 19.434], [7.034, 5.001, 13.723], [0.851, 9.464, 17.101], [2.172, 3.745, 16.309], [8.047, 8.878, 15.353], [2.298, 9.94, 14.721], [9.425, 0.871, 17.82], [10.015, 9.578, 18.38], [7.65, 1.168, 19.908], [6.205, 9.548, 15.445], [5.593, 0.604, 18.602], [3.217, 7.613, 15.901], [8.295, 3.101, 17.747], [9.191, 7.99, 14.181], [10.142, 6.947, 15.434], [5.494, 7.834, 14.569], [5.936, 2.796, 18.069], [6.959, 4.309, 15.41], [0.164, 6.371, 22.611], [7.975, 9.211, 18.552], [4.034, 6.589, 14.478], [2.303, 2.928, 14.814], [8.94, 1.809, 22.028], [8.887, 6.978, 20.731], [7.379, 1.357, 18.085], [5.31, 5.442, 13.341], [3.584, 0.736, 16.937], [4.036, 1.928, 18.304], [1.586, 6.984, 20.648], [7.317, 4.859, 21.25], [0.397, 8.531, 13.512], [0.038, 0.883, 21.432], [3.684, 5.197, 15.645], [0.422, 10.07, 19.871], [1.988, 7.721, 22.267], [3.639, 6.322, 17.726], [5.647, 4.11, 21.348]]}, "structure_after_r2SCAN": {"cell_angstrom": [10.5, 10.5, 32.0], "elements": "Si O Si O O O O Si Si Si O Si Si O O O O O Si O O O Si Si O O Si O O Si Si O Si O O O O O Si O O Si O O O O O Si Si O O O O Si Si O O O O O O Si Si O O O O Si O Si O O O Hf Hf O Hf Hf O Hf Hf O O O O O O O O O Hf Hf Hf O O O O O O O Hf Hf Hf Hf O O O O Hf O O O Hf O O Hf O O O O O Hf O O O O O Hf O O O O Hf O Hf Hf Hf Hf O O O O O Hf O O O O O O Nb O Nb O O O Nb O Nb O O O Nb O O O O O O Nb O O O Nb O O Nb O Nb O Nb O O Nb Nb O", "tags": "111110010000110110011101010101100001001110000101001011000001110010111011222111211211211111222111121211121212111112122212112122121112111112111221111111111111111111111111111111111111111111", "positions_angstrom": [[6.664, 6.855, 9.892], [4.891, 5.894, 17.232], [0.531, 3.885, 10.588], [3.284, 1.317, 12.456], [7.159, 8.292, 10.408], [4.228, 0.771, 6.163], [3.615, 0.023, 8.518], [2.521, 7.341, 11.759], [8.544, 1.323, 6.279], [1.654, 8.799, 6.783], [7.317, 7.693, 6.26], [6.32, 3.353, 6.315], [0.243, 6.76, 10.264], [7.135, 0.506, 9.813], [10.498, 6.438, 8.704], [9.427, 7.386, 10.902], [9.402, 3.821, 10.48], [3.289, 8.769, 6.614], [4.272, 9.977, 7.133], [7.195, 5.678, 10.926], [0.929, 0.32, 12.6], [1.414, 7.783, 10.656], [1.027, 1.058, 5.994], [5.655, 3.072, 9.28], [3.034, 5.487, 8.18], [4.894, 1.802, 9.877], [7.544, 6.204, 6.903], [2.448, 6.52, 13.181], [8.376, 9.32, 8.143], [4.685, 0.519, 12.678], [7.904, 4.18, 10.991], [3.107, 3.1, 7.289], [0.102, 6.146, 7.125], [7.594, 2.522, 5.73], [7.888, 10.376, 5.863], [7.037, 3.223, 10.075], [9.104, 5.886, 6.596], [1.35, 9.315, 8.325], [1.822, 1.342, 11.731], [9.36, 10.03, 10.305], [0.692, 5.421, 11.069], [2.081, 4.222, 7.824], [1.308, 1.248, 7.6], [0.946, 4.78, 6.817], [2.177, 1.953, 5.216], [1.15, 2.826, 11.639], [8.712, 1.345, 7.924], [8.588, 8.761, 11.076], [7.343, 9.203, 6.863], [6.665, 4.953, 6.323], [4.955, -0.093, 14.15], [1.139, 9.95, 5.736], [5.963, 1.482, 12.226], [4.004, 5.788, 9.489], [8.544, 0.18, 9.047], [5.803, 9.532, 7.255], [6.145, 2.661, 7.794], [0.892, 7.412, 6.475], [7.179, 6.339, 8.482], [7.742, 3.836, 12.573], [1.31, 3.704, 9.171], [5.852, 0.788, 10.714], [2.012, 0.276, 8.711], [4.918, 3.121, 5.478], [3.324, 6.208, 10.896], [10.025, 1.533, 5.634], [1.799, 0.806, 10.193], [1.493, 9.497, 13.35], [4.789, 4.383, 9.565], [3.613, 2.255, 5.989], [5.095, 6.986, 9.474], [8.336, 9.044, 12.627], [1.421, 9.614, 25.062], [8.427, 7.943, 26.192], [-0.312, 5.506, 24.583], [-0.472, 2.156, 20.224], [8.449, 2.63, 24.034], [7.507, 7.254, 19.022], [8.436, 4.517, 25.089], [4.498, 9.268, 19.23], [3.173, 4.37, 21.255], [6.677, 6.698, 26.32], [2.932, -0.098, 19.745], [6.694, 1.101, 23.839], [4.925, 1.551, 25.766], [1.219, 4.158, 21.453], [5.537, 7.647, 20.207], [4.976, 9.843, 21.24], [3.01, 8.771, 22.305], [9.527, 7.562, 18.537], [3.168, 0.215, 25.599], [6.669, 0.215, 25.61], [4.924, 7.951, 26.185], [5.028, 1.669, 22.101], [3.178, 3.568, 23.354], [9.85, 4.758, 19.02], [1.231, 2.377, 17.858], [3.179, 9.137, 26.902], [4.947, 10.057, 11.333], [8.427, 1.547, 25.782], [9.848, 2.778, 18.314], [9.898, 5.957, 17.216], [3.308, 0.736, 21.547], [3.188, 5.51, 24.582], [1.445, 5.695, 17.402], [1.426, 1.551, 25.764], [8.576, 9.886, 21.694], [1.416, 7.044, 24.385], [6.391, 4.517, 17.417], [3.191, 1.06, 23.773], [3.002, 8.022, 18.481], [3.241, 2.464, 20.266], [1.394, 2.511, 23.939], [4.938, 4.524, 25.079], [3.291, 3.606, 17.488], [-0.334, 0.213, 25.609], [4.918, 7.043, 24.379], [3.177, 6.696, 26.322], [7.812, 6.053, 17.356], [-0.327, 9.133, 26.91], [4.735, 9.128, 17.016], [6.741, 0.386, 21.864], [6.667, 9.136, 26.91], [6.675, 8.86, 22.803], [1.436, 4.521, 25.08], [-0.322, 6.692, 26.329], [6.704, 3.656, 23.528], [6.692, 5.507, 24.582], [-0.301, 3.574, 23.63], [3.315, 5.482, 19.62], [8.481, 4.277, 21.512], [4.926, 9.616, 25.05], [2.449, 9.351, 16.626], [3.209, 6.126, 22.548], [-0.27, 5.251, 20.92], [8.609, 8.035, 22.531], [4.97, 2.569, 23.951], [1.423, 7.946, 26.19], [-0.316, 4.018, 16.514], [1.354, 1.3, 22.043], [-0.35, 1.074, 23.783], [8.43, 7.04, 24.384], [8.421, 9.61, 25.064], [5.004, 7.918, 22.26], [6.569, 0.446, 16.501], [0.063, 8.818, 22.674], [2.726, 8.835, 12.441], [7.994, 6.494, 13.707], [6.484, 6.276, 22.613], [6.644, 5.276, 19.402], [6.848, 5.023, 13.747], [0.547, 9.416, 17.252], [1.65, 3.596, 16.289], [7.749, 8.904, 15.335], [2.114, 9.825, 14.789], [8.997, 0.844, 17.918], [9.632, 9.581, 18.439], [7.173, 1.073, 20.005], [5.838, 9.39, 15.505], [5.096, 0.605, 18.726], [2.855, 7.423, 15.962], [7.836, 3.06, 17.838], [8.983, 8.042, 14.227], [9.879, 7.052, 15.566], [5.234, 7.704, 14.816], [5.457, 2.768, 18.024], [6.748, 4.313, 15.419], [-0.39, 6.289, 22.726], [7.553, 9.189, 18.584], [3.68, 6.386, 14.592], [1.652, 2.503, 14.978], [8.396, 1.782, 22.16], [8.326, 6.907, 20.846], [6.896, 1.303, 18.167], [5.117, 5.457, 13.405], [3.084, 0.714, 17.061], [3.554, 1.941, 18.357], [1.051, 6.914, 20.765], [6.809, 4.971, 21.244], [0.241, 8.489, 13.526], [-0.51, 0.877, 21.543], [3.022, 4.863, 15.324], [-0.098, 10.072, 20.006], [1.47, 7.651, 22.392], [3.172, 6.216, 17.931], [5.204, 4.12, 21.419]]}, "run_times": ["melt and quench of 2 cells with the learned potential PET-MAD, 64 runs (186 atoms): 3,165 to 6,610 s each on 4 vCPUs (AMD EPYC, Intel Xeon).", "r²SCAN relaxation, 128 runs (186 atoms): 113 to 1,153 s each on 16 vCPUs (AMD EPYC, Intel Xeon).", "HSE06 single point, 4 runs (186 atoms): 591 to 1,228 s each on 16 vCPUs (AMD EPYC, Intel Xeon)."]}